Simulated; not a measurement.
{"formula": "Sc5TiRu6", "space_group": "Cmmm", "property": "plasma frequency and Fermi velocity", "method": {"name": "r²SCAN", "program": "Our DFT code and BoltzTraP2 26.3.1", "known_error": "In our tests on 28 metals, its plasma frequencies missed the measured ones by 13% in the median and were mostly too high, most of all in the magnets Fe and FeSn, at 1.7 and 2.6 times the measured."}, "notes": ["BoltzTraP2 interpolated the bands from 3381 irreducible k-points. The sums over the Fermi surface are at 300 K, without spin–orbit coupling. The plasma frequency is Drude's, unscreened. All electrons are taken to have one mean free path λ, which isn't calculated. Correlations that make electrons heavier are left out."], "structure": {"cell": {"a": 4.482, "b": 13.439, "c": 6.348}, "sites": [["Sc", "2a", 0, 0, 0], ["Sc", "4i", 0, 0.3335, 0], ["Sc", "4j", 0, 0.3337, 0.5], ["Ti", "2d", 0, 0, 0.5], ["Ru", "4l", 0, 0.5, 0.2591], ["Ru", "8n", 0, 0.1625, 0.2549]], "relaxed_in": "r²SCAN", "starting_structure": "a calculated one from the Alexandria database"}, "values": {"plasma_frequency_eV": 6.44, "rms_fermi_velocity_1e5_m_per_s": 6.1, "resistivity_times_mean_free_path_1e-16_ohm_m2": 7.86, "lowest_plasma_frequency_eV": 6.21, "highest_plasma_frequency_eV": 6.73, "resistivity_times_mean_free_path_along_best_axis_1e-16_ohm_m2": 7.28, "resistivity_times_mean_free_path_along_worst_axis_1e-16_ohm_m2": 8.36}, "ground_state": {"method": "r²SCAN", "program": "our DFT code", "energy_above_hull_meV_per_atom": 7, "magnetic_order": "none"}, "repeats": [{"of": "a sum over the Fermi surface", "report": ["Fermi surface at 300 K, on the structure that our DFT code relaxed, by BoltzTraP2 on VASP's bands in r²SCAN without spin–orbit coupling.", "The plasma frequency is 6.75 eV along c, 6.50 along a and 6.37 along b, with a root mean square of 6.54. The root-mean-square velocity is 6.18 × 10⁵ m/s. On its own k-mesh and at 300 K, this sum has 0.68 states per eV and atom at the Fermi level.", "With one mean free path for all electrons, the resistivity times that path is 7.28 × 10⁻¹⁶ Ω m² along c, 7.81 along a and 8.05 along b, with a harmonic mean of 7.70.", "Each run chooses its own uniform k-mesh, which here has 68,208 points, so part of any difference from another run may be the mesh's.", "A check of the slopes at some points suggests that the interpolation makes the plasma frequency about 4% too low."], "run_times": {"this_calculation": ["BoltzTraP2, band interpolation and Boltzmann transport, 4 runs (12 atoms, 9 bands): from 5 s (83 irreducible k-points) to 16 s (1,222 irreducible k-points) on 4 vCPUs (Intel Xeon), summing to 38 s.", "BoltzTraP2, band interpolation and Boltzmann transport, 2 runs (12 atoms, 9 bands): 40 s (3,381 irreducible k-points) and 7.2 min (9,255 irreducible k-points) on 32 vCPUs."]}}], "notes_on_the_results": {"notes": ["The plasma frequency is 6.73 eV along c, 6.37 along a and 6.21 along b, with a root mean square of 6.44. On their own k-mesh, these sums have 0.68 states per eV and atom at the Fermi level.", "The resistivity times λ is 7.28 × 10⁻¹⁶ Ω m² along c, 8.03 along a and 8.36 along b, with a harmonic mean of 7.86."]}, "run_times": {"this_property": ["Our DFT code, r²SCAN single point with band energies, 12 runs (12 atoms, 216 k-points): from 10 s (bands at 83 k-points) to 39 s (bands at 1,127 k-points) on 16 vCPUs (AMD EPYC), summing to 4.7 min.", "BoltzTraP2, band interpolation and Boltzmann transport, 4 runs (12 atoms, 9 bands): from 7 s (83 irreducible k-points) to 14 s (1,222 irreducible k-points) on 4 vCPUs, summing to 38 s.", "BoltzTraP2, band interpolation and Boltzmann transport (12 atoms, 9 bands, 3,381 irreducible k-points): 65 s on 32 vCPUs (AMD EPYC).", "Together these used 1.9 vCPU-hours."]}}